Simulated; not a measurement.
{"formula": "SrTeSe2", "space_group": "Pm", "property": "Bader charges", "method": {"name": "r²SCAN+rVV10, with Bader's analysis of the density", "program": "our DFT code", "known_error": "In our tests on over 100 crystals, our DFT code's and VASP's mean charges of an element differed by 0.01 e in the median, and by about 0.3 e at most, in perchlorates, where our DFT code's match a calculation with all the electrons."}, "notes": ["Sites are numbered by element in the order of the structure's list, and are given only where an element's atoms differ by 0.05 e or more.", "A Bader charge is not an oxidation state: in a salt it's usually smaller, and in an alloy it also counts how the atoms share the space.", "Our own script averages the atoms' charges, and gives any maximum of the density on a bond between two like atoms of a non-metal or metalloid to those atoms.", "The values leave out spin–orbit coupling.", "The remaining notes are on the crystal's structure and ground state.", "Without spin–orbit coupling, a narrow gap in r²SCAN+rVV10 of a compound of Sb, Te, Hg or Tl can be too wide as well as too narrow.", "With spin–orbit coupling a gap in r²SCAN+rVV10 is usually too narrow, so it needn't be nearer the real one than the gap without."], "values": {"mean_charges_e": {"Sr": 1.51, "Te": 0.28, "Se": -0.9}, "charges_of_unlike_sites_e": {"Te1": 0.24, "Te2": 0.32, "Se1": -0.7, "Se2": -1.09}, "mean_basin_volumes_Å3": {"Sr": 19.8, "Te": 33.0, "Se": 34.3}}, "structure": {"cell": {"a": 4.434, "b": 7.746, "c": 7.077, "beta": 92.34}, "sites": [["Sr", "1a", 0, 0, 0], ["Sr", "1b", 0.0126, 0.5, 0.3013], ["Te", "1a", 0.2559, 0, 0.4734], ["Te", "1b", 0.3258, 0.5, 0.8731], ["Se", "2c", -0.0094, 0.25, 0.6492], ["Se", "2c", 0.5133, 0.2546, 0.1405]], "relaxed_in": "r²SCAN+rVV10", "starting_structure": "a calculated one from the Alexandria database"}, "ground_state": {"method": "r²SCAN+rVV10", "program": "our DFT code", "energy_above_hull_meV_per_atom": 56, "magnetic_order": "none"}, "run_times": {"this_property": ["Our DFT code, r²SCAN+rVV10 single point with Bader charges (8 atoms, 168 k-points): 53 s on 4 vCPUs (AMD EPYC)."]}}